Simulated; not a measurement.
{"formula": "PbBiO2I", "space_group": "Cmcm", "property": "orbital make-up of the electronic states", "method": {"name": "r²SCAN, with Löwdin's projections of the states", "program": "our DFT code", "known_error": "In our tests on 61 crystals, our DFT code and VASP agreed within 0.05 eV on a centre and 1 point on a share nine times in ten, but another choice of orbitals often changes a share by 10 to 60% of itself, and typically moves a centre by 0.1 eV, or by 0.3 for an early metal's d and 0.7 for a metal's p."}, "notes": ["Our DFT code projects the states on free atoms' orbitals, made orthogonal by Löwdin's method, and our own script averages over energy, so counts and shares are approximate.", "A shell's centre is the mean energy of the middle 80% of its filled states, over all its element's atoms, and its marks are the means around their 10% and 90% points. Its count includes its share of the bonds, so a formally empty shell has one too.", "What a shell has below the lowest energy that is counted, as in the 2s bands of N, O and F, is left out, so its count can be short.", "Energies are from the valence-band top, and states are counted down to −12 eV, or −17 for Pb 6s and Bi 6s. A shell may have gaps between its marks, so its centre is a mean and needn't be a level. Weight in a distant band can pull a mark far out, and the centre too.", "The shares of the highest filled and the lowest empty state are means over any states that are degenerate with them. Those within 0.3 eV can differ, since a flatter band nearby can outweigh that state.", "The rest of the states lies in shells that aren't named, such as most elements' outer s, or in no orbital, as between the atoms.", "These states are calculated without spin–orbit coupling, which would split Bi 6p, I 5p and Pb 6p.", "The remaining notes are on the crystal's structure and ground state.", "With spin–orbit coupling a gap in r²SCAN is usually too narrow, so it needn't be nearer the real one than the gap without."], "structure": {"cell": {"a": 5.813, "b": 13.719, "c": 5.733}, "sites": [["Pb", "4c", 0, 0.0933, 0.25], ["Bi", "4c", 0, 0.4221, 0.25], ["O", "8e", 0.2665, 0, 0], ["I", "4c", 0, 0.7547, 0.25]], "relaxed_in": "r²SCAN", "starting_structure": "a calculated one from the Alexandria database"}, "values": {"filled_shells": {"Pb 6s": {"electrons_per_atom": 1.9, "centre_eV": -5.82, "lower_mark_eV": -7.5, "upper_mark_eV": -0.5}, "Pb 6p": {"electrons_per_atom": 1.1, "centre_eV": -2.92, "lower_mark_eV": -6.9, "upper_mark_eV": -1.3}, "Bi 6s": {"electrons_per_atom": 1.7, "centre_eV": -8.72, "lower_mark_eV": -10.3, "upper_mark_eV": -1.7}, "Bi 6p": {"electrons_per_atom": 1.5, "centre_eV": -3.43, "lower_mark_eV": -5.2, "upper_mark_eV": -1.5}, "O 2p": {"electrons_per_atom": 5.0, "centre_eV": -2.67, "lower_mark_eV": -5.8, "upper_mark_eV": -0.9}, "I 5p": {"electrons_per_atom": 5.4, "centre_eV": -1.22, "lower_mark_eV": -3.0, "upper_mark_eV": -0.3}}, "shares_within_0.3_eV_of_the_valence_band_top_percent": {"I 5p": 56, "O 2p": 28, "Pb 6s": 10, "Bi 6s": 4, "Pb 6p": 1, "Bi 6p": 1, "the rest": 1}, "shares_within_0.3_eV_of_the_conduction_band_bottom_percent": {"Bi 6p": 40, "Pb 6p": 37, "O 2p": 2, "I 5p": 2, "Bi 6s": 1, "the rest": 19}, "shares_of_the_highest_filled_state_percent": {"I 5p": 44, "O 2p": 36, "Pb 6s": 12, "Bi 6s": 6, "the rest": 1}, "shares_of_the_lowest_empty_state_percent": {"Pb 6p": 42, "Bi 6p": 37, "O 2p": 1, "the rest": 20}}, "ground_state": {"method": "r²SCAN", "program": "our DFT code", "energy_above_hull_meV_per_atom": 0, "magnetic_order": "none"}, "notes_on_the_results": {"notes": ["The remaining notes are on the crystal's structure and ground state.", "Without spin–orbit coupling, a wide gap in r²SCAN of an oxide of Bi is typically within about 10% of the measured edge of absorption."]}, "run_times": {"this_property": ["Our DFT code, r²SCAN single point with density of states (10 atoms, 5×5×5 k-mesh, 1,210-point k-mesh for the density of states): 38 s on 16 vCPUs (Intel Xeon)."]}}